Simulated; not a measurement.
{"material": "amorphous SiO₂/largely crystalline HfO₂ with an oxide layer of 75% Lu and 25% La", "family": "dipole layers between amorphous silica and largely crystalline hafnia", "design": {"dopant": "La", "codopant": "Lu", "share": 75}, "added_cations_1e14_per_cm2": {"La": 1.81, "Lu": 5.44}, "method": "Learned potentials made this structure. NEP89 quenched the two films, and PET-MAD relaxed them, and then, with every mass set to 25 u, melted the middle of the stack at 5000 K, held it at 3200 K for 4.5 ps, cooled it to 1400 K in 9 ps and then to 100 K, and relaxed it. r²SCAN at 500 eV (PAW, Γ point, dipole correction) then relaxed it for up to 12 steps, towards 0.12 eV/Å. Atoms tagged 0 stayed where the potentials put them, and those tagged 2 moved as one body. The undoped stacks' and crystalline oxides' values were calculated beforehand in the DFT code, with the same PAW files. A threshold shift is the vacuum step of a blank, which is the same stack with a layer of HfO₂, less this stack's.", "check_against_measurements": "This method missed its check: for six elements, differences between mean shifts were 0.32 V off, where 0.25 was allowed and predicting no change gives 0.44. That supports a large change's direction, and not its size. The other quantities are unchecked. No measured shift was compared for Lu.", "limits": "There is no silicon channel, gate metal or fixed charge, and the layer was put at the interface by hand. The potentials have no explicit long-range electrostatics. PET-MAD's energies favour large dipoles more than r²SCAN's do, so it probably exaggerates differences between layers. The slab's free faces can set its gap. The melt's height is fixed by an assumed volume for each oxide, which the added thickness mostly repeats.", "note": "This is one small glass. Its step scatters from glass to glass by 0.6 to 1.2 V, depending on the layer, so only the mean of many is a prediction. A state's shares are as the DFT code divides it among the atoms, and another division would give other shares.", "zero_of_the_shifts": "The blank only adds HfO₂ to HfO₂, which should shift nothing, yet its vacuum step lies 0.26 ± 0.05 V from that of the stack with no layer, for an unknown cause. So the zero of these shifts is unsure by about that much, and those from the blank were mostly more negative than the measured ones.", "threshold_shift_of_all_cells_V": {"mean": -0.294, "standard_error": 0.073, "cells": 128, "mean_from_the_stack_with_no_layer": -0.029}, "r2SCAN": {"vacuum_step_hafnia_less_silica_eV": -1.141, "slab_gap_eV": 4.12, "highest_filled_state_shares": {"O": 0.91, "Si": 0.0, "Hf": 0.03, "La": 0.0, "Lu": 0.05}, "lowest_empty_state_shares": {"O": 0.43, "Si": 0.0, "Hf": 0.55, "La": 0.0, "Lu": 0.02}, "threshold_shift_V": -0.519, "largest_force_left_eV_per_angstrom": 0.101, "dopants": {"La": {"effective_coordination_number": 5.68, "oxygen_bond_angstrom": 2.466, "share_of_its_oxygens_on_Si": 0.64, "share_of_its_oxygens_on_Hf": 0.45}, "Lu": {"effective_coordination_number": 5.09, "oxygen_bond_angstrom": 2.215, "share_of_its_oxygens_on_Si": 0.35, "share_of_its_oxygens_on_Hf": 0.73}}, "Si_O_Si_bridges": 39, "oxygens_on_one_Si": 17, "O_O_bonds": 0}, "structure_from_the_learned_potentials": {"cell_angstrom": [10.5, 10.5, 29.0], "elements": "O O O O O O Si O O O O Si O Si O O O O O O Si Si O O O Si O O Si Si O O Si O O O Si Si O O O Si O Si O Si O O O O O Si Si Si O O Si Si O Si O Si O Si O O O Si O O O Si O Hf Hf O O Hf O Hf Hf O O Hf O O Hf O O O O O Hf Hf Hf O O O O O O Hf O Hf O O O Hf O Hf O Hf Hf Hf O O Hf O O O O O O Hf O O O O O O O O Hf O O O Hf Hf O O Hf Hf O O La O Lu La O O O O O O O Lu O O Lu Lu Lu Lu O O", "tags": "01110010100100101010101110010100001011001011010001100111001001001101110112221122112222222111111122212222122211122111112121111222112112212122211111111111111111111111", "positions_angstrom": [[5.513, 0.102, 5.47], [9.66, 1.82, 13.747], [8.325, 7.132, 11.994], [6.744, 6.778, 9.793], [1.048, 9.253, 6.234], [4.401, 6.578, 8.358], [4.307, 3.246, 9.458], [0.268, 1.223, 5.429], [4.754, 1.007, 15.502], [9.171, 1.807, 7.415], [7.974, 6.078, 5.301], [4.653, 9.754, 11.023], [6.774, 4.021, 6.279], [9.333, 6.546, 8.042], [8.114, 10.47, 14.634], [2.059, 8.61, 8.547], [5.7, 3.378, 15.121], [5.366, 3.629, 8.361], [9.347, 6.547, 9.638], [2.837, 3.448, 8.92], [5.412, 7.526, 9.262], [8.251, 4.642, 6.079], [3.311, 5.775, 12.251], [7.54, 7.632, 15.079], [4.908, 10.22, 12.549], [6.03, 10.327, 8.484], [4.247, 4.987, 6.316], [7.181, 1.826, 13.017], [10.263, 1.562, 8.567], [1.894, 8.925, 10.149], [8.074, 7.434, 7.488], [4.642, 2.486, 6.062], [9.298, 1.867, 5.795], [9.106, 3.44, 5.357], [8.886, 10.394, 12.055], [2.879, 0.58, 5.969], [3.25, 8.996, 17.444], [1.838, 6.053, 11.529], [4.71, 0.629, 7.943], [7.489, 8.835, 5.374], [5.808, 0.061, 10.095], [4.408, 0.924, 6.353], [1.911, 7.578, 11.023], [9.412, 10.0, 10.597], [7.22, 0.104, 7.43], [3.646, 6.503, 13.679], [5.75, 8.758, 8.247], [9.016, 5.047, 7.469], [2.831, 7.26, 6.413], [9.392, 0.825, 9.688], [0.455, 9.55, 10.518], [1.318, 0.357, 6.349], [1.547, 7.996, 7.14], [1.52, 3.58, 10.012], [1.603, 2.906, 11.458], [1.588, 5.193, 10.171], [7.268, 7.373, 6.054], [4.265, 6.544, 6.736], [2.681, 7.76, 13.88], [5.257, 3.793, 6.748], [1.049, 0.831, 7.886], [6.519, 6.461, 14.542], [5.643, 7.14, 6.094], [7.098, 10.354, 5.818], [4.732, 2.923, 10.894], [4.804, 8.167, 10.63], [0.276, 7.023, 7.422], [8.438, 0.8, 13.286], [0.728, 5.582, 12.616], [0.292, 2.982, 9.155], [8.124, 0.929, 5.157], [8.152, 7.328, 10.452], [10.313, 8.434, 14.036], [0.511, 1.883, 23.412], [0.512, 7.138, 23.411], [5.764, 3.036, 23.834], [4.054, 8.574, 16.139], [6.176, 1.917, 16.898], [9.265, 8.288, 23.835], [9.262, 9.723, 22.307], [0.034, 8.917, 18.631], [9.447, 9.978, 20.084], [2.256, 8.286, 23.837], [7.511, 7.139, 23.416], [7.511, 0.634, 21.826], [4.011, 0.634, 21.824], [2.262, 4.472, 22.314], [5.762, 8.287, 23.843], [9.262, 5.845, 23.784], [9.27, 4.582, 20.159], [5.097, 1.752, 18.979], [8.074, 2.352, 16.2], [2.568, 1.51, 15.955], [4.577, 4.642, 16.343], [3.989, 0.199, 19.611], [7.342, 5.368, 13.762], [7.515, 3.36, 22.019], [4.012, 5.885, 21.829], [0.515, 5.877, 21.831], [6.73, 6.627, 18.798], [0.513, 3.351, 22.022], [4.011, 7.136, 23.415], [5.759, 0.596, 23.781], [2.26, 9.721, 22.306], [1.944, 9.999, 20.075], [0.511, 8.601, 22.012], [2.264, 5.844, 23.785], [5.763, 4.476, 22.31], [3.909, 8.523, 18.862], [3.925, 3.517, 19.141], [5.612, 4.467, 20.168], [5.761, 9.724, 22.311], [9.265, 4.474, 22.313], [7.737, 6.965, 17.167], [3.239, 0.143, 17.634], [9.018, 8.444, 17.52], [1.3, 8.337, 15.17], [2.561, 1.991, 19.669], [2.26, 3.033, 23.842], [3.516, 3.023, 17.121], [4.012, 3.359, 22.025], [6.036, 3.836, 17.702], [2.418, 4.591, 20.24], [0.817, 1.116, 19.82], [1.323, 10.471, 15.443], [9.26, 0.593, 23.779], [4.012, 8.607, 22.026], [0.511, 0.627, 21.827], [0.459, 6.452, 15.75], [9.722, 4.412, 14.466], [7.51, 5.886, 21.831], [0.761, 2.684, 15.876], [10.428, 4.674, 16.382], [9.262, 3.035, 23.839], [5.76, 5.845, 23.784], [2.709, 2.328, 14.141], [7.512, 1.89, 23.408], [0.592, 5.325, 19.719], [7.511, 8.608, 22.025], [2.26, 0.591, 23.778], [4.011, 1.886, 23.41], [7.442, 4.268, 19.165], [0.442, 7.191, 19.36], [1.665, 8.553, 17.316], [4.739, 2.152, 13.11], [6.813, 0.121, 17.414], [9.77, 0.955, 15.928], [5.786, 9.543, 14.853], [5.714, 9.86, 20.228], [5.227, 7.073, 13.751], [8.37, 8.905, 10.016], [3.077, 9.989, 10.581], [7.844, 2.386, 19.085], [3.5, 5.393, 14.847], [0.16, 0.559, 18.034], [4.774, 6.678, 19.671], [6.053, 6.062, 16.074], [8.664, 5.223, 17.365], [9.526, 6.553, 13.59], [7.812, 3.398, 14.379], [0.843, 3.229, 13.438], [7.461, 0.361, 19.482], [3.974, 5.418, 18.188], [0.839, 4.321, 18.068]]}, "structure_after_r2SCAN": {"cell_angstrom": [10.5, 10.5, 29.0], "elements": "O O O O O O Si O O O O Si O Si O O O O O O Si Si O O O Si O O Si Si O O Si O O O Si Si O O O Si O Si O Si O O O O O Si Si Si O O Si Si O Si O Si O Si O O O Si O O O Si O Hf Hf O O Hf O Hf Hf O O Hf O O Hf O O O O O Hf Hf Hf O O O O O O Hf O Hf O O O Hf O Hf O Hf Hf Hf O O Hf O O O O O O Hf O O O O O O O O Hf O O O Hf Hf O O Hf Hf O O La O Lu La O O O O O O O Lu O O Lu Lu Lu Lu O O", "tags": "01110010100100101010101110010100001011001011010001100111001001001101110112221122112222222111111122212222122211122111112121111222112112212122211111111111111111111111", "positions_angstrom": [[5.513, 0.102, 5.47], [9.713, 1.779, 13.669], [8.356, 7.162, 11.969], [6.751, 6.772, 9.783], [1.048, 9.253, 6.234], [4.401, 6.578, 8.358], [4.307, 3.278, 9.465], [0.268, 1.223, 5.429], [4.768, 0.937, 15.436], [9.171, 1.807, 7.415], [7.974, 6.078, 5.301], [4.673, 9.734, 11.029], [6.774, 4.021, 6.279], [9.333, 6.546, 8.042], [8.191, 10.389, 14.581], [2.059, 8.61, 8.547], [5.797, 3.258, 15.125], [5.366, 3.629, 8.361], [9.348, 6.534, 9.635], [2.837, 3.448, 8.92], [5.416, 7.523, 9.259], [8.251, 4.642, 6.079], [3.4, 5.762, 12.021], [7.689, 7.461, 14.952], [4.948, 10.189, 12.554], [6.03, 10.327, 8.484], [4.247, 4.987, 6.316], [7.243, 1.765, 12.979], [10.263, 1.562, 8.567], [1.908, 8.931, 10.14], [8.074, 7.434, 7.488], [4.642, 2.486, 6.062], [9.298, 1.867, 5.795], [9.106, 3.44, 5.357], [8.932, 10.304, 12.034], [2.879, 0.58, 5.969], [3.184, 8.956, 17.402], [1.867, 6.039, 11.45], [4.71, 0.629, 7.943], [7.489, 8.835, 5.374], [5.817, 0.048, 10.096], [4.408, 0.924, 6.353], [1.872, 7.581, 11.003], [9.427, 9.989, 10.551], [7.22, 0.104, 7.43], [3.778, 6.445, 13.464], [5.75, 8.758, 8.247], [9.016, 5.047, 7.469], [2.831, 7.26, 6.413], [9.382, 0.844, 9.692], [0.472, 9.575, 10.469], [1.318, 0.357, 6.349], [1.547, 7.996, 7.14], [1.503, 3.594, 9.962], [1.604, 2.907, 11.395], [1.534, 5.207, 10.095], [7.268, 7.373, 6.054], [4.265, 6.544, 6.736], [2.745, 7.629, 13.726], [5.257, 3.793, 6.748], [1.049, 0.831, 7.886], [6.562, 6.398, 14.403], [5.643, 7.14, 6.094], [7.098, 10.354, 5.818], [4.75, 2.949, 10.888], [4.817, 8.15, 10.634], [0.276, 7.023, 7.422], [8.491, 0.741, 13.239], [0.811, 5.535, 12.581], [0.274, 2.998, 9.114], [8.124, 0.929, 5.157], [8.157, 7.334, 10.423], [10.407, 8.231, 14.222], [0.46, 1.827, 23.307], [0.461, 7.082, 23.306], [5.713, 2.98, 23.729], [3.854, 8.51, 16.025], [6.292, 1.917, 16.865], [9.214, 8.231, 23.73], [9.211, 9.667, 22.202], [-0.046, 8.812, 18.562], [9.402, 9.913, 20.002], [2.205, 8.229, 23.732], [7.46, 7.083, 23.311], [7.46, 0.577, 21.721], [3.96, 0.577, 21.719], [2.211, 4.416, 22.209], [5.711, 8.231, 23.738], [9.211, 5.789, 23.679], [9.174, 4.474, 20.093], [5.021, 1.733, 18.865], [8.172, 2.233, 16.148], [2.664, 1.412, 15.825], [4.602, 4.586, 16.22], [3.958, 0.177, 19.526], [7.285, 5.228, 13.638], [7.464, 3.304, 21.914], [3.96, 5.829, 21.724], [0.464, 5.82, 21.726], [6.722, 6.452, 18.691], [0.462, 3.294, 21.917], [3.96, 7.08, 23.31], [5.708, 0.539, 23.676], [2.209, 9.664, 22.2], [1.907, 9.939, 19.982], [0.46, 8.544, 21.907], [2.213, 5.787, 23.68], [5.712, 4.42, 22.205], [3.899, 8.464, 18.77], [3.835, 3.459, 19.012], [5.538, 4.392, 20.066], [5.71, 9.668, 22.206], [9.214, 4.418, 22.208], [7.75, 6.836, 17.066], [3.218, 0.095, 17.564], [8.915, 8.395, 17.468], [1.514, 8.144, 15.186], [2.524, 1.934, 19.601], [2.208, 2.976, 23.737], [3.477, 3.005, 16.994], [3.961, 3.302, 21.92], [6.041, 3.856, 17.583], [2.379, 4.568, 20.128], [0.781, 1.057, 19.703], [1.43, 10.372, 15.365], [9.209, 0.537, 23.674], [3.961, 8.551, 21.921], [0.46, 0.57, 21.722], [0.944, 6.179, 15.868], [9.763, 4.423, 14.468], [7.459, 5.83, 21.726], [0.843, 2.608, 15.756], [10.574, 4.516, 16.364], [9.211, 2.979, 23.734], [5.709, 5.789, 23.678], [2.759, 2.266, 14.019], [7.461, 1.833, 23.303], [0.504, 5.181, 19.638], [7.46, 8.551, 21.92], [2.209, 0.534, 23.673], [3.96, 1.829, 23.305], [7.365, 4.222, 19.092], [0.275, 7.006, 19.152], [1.603, 8.516, 17.32], [4.815, 2.098, 13.061], [6.7, -0.007, 17.285], [9.896, 0.824, 15.821], [5.853, 9.504, 14.948], [5.681, 9.815, 20.126], [5.323, 7.093, 13.589], [8.386, 8.901, 9.956], [3.097, 9.976, 10.587], [7.652, 2.287, 18.861], [3.728, 5.254, 14.56], [0.107, 0.453, 17.943], [4.736, 6.582, 19.554], [6.03, 6.081, 15.946], [8.743, 5.166, 17.236], [9.543, 6.494, 13.526], [7.9, 3.326, 14.35], [0.911, 3.221, 13.381], [7.432, 0.246, 19.348], [3.938, 5.368, 18.047], [0.631, 3.908, 18.163]]}, "run_times": ["melt and quench of 2 cells with the learned potential PET-MAD, 64 runs (164 atoms): 2,063 to 4,478 s each on 4 vCPUs (AMD EPYC, Intel Xeon).", "r²SCAN relaxation, 128 runs (164 atoms): 134 to 1,118 s each on 16 vCPUs (AMD EPYC, Intel Xeon).", "HSE06 single point, 4 runs (164 atoms): 460 to 933 s each on 16 vCPUs (AMD EPYC, Intel Xeon)."]}